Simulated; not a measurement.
{"reaction": "[Ba(C₆H₆O₇)(H₂O)₈] ⇌ [Ba(C₆H₅O₇)(H₂O)₅]⁻ + 3 H₂O + H⁺", "what": "Loss of a proton from Ba(II) with 1 × citrate, at a net charge of 0", "ligand": {"name": "citrate", "as_a_neutral_molecule": "C₆H₈O₇", "SMILES_without_its_movable_protons,_and_with_its_donors_numbered": "[O-:1]C(CC([O-:4])=[O:5])(CC([O-:6])=[O:7])C([O-:2])=[O:3]"}, "about": "An equilibrium in water at 25 °C and infinite dilution, of the sort that decides what wet etches, cleans and polishes dissolve and keep in solution. A complex here has one central atom, and is given in its lowest form found, with whatever number of bound waters that has. Ions and ligands are crossed to fill series, so many of these species would really precipitate, polymerise or react further, or form too slowly to be seen, and none of that is considered.", "series": ["Loss of a proton from M(II) with 1 × citrate, at a net charge of 0", "Loss of a proton from Ba(II) with 1 × L, at a net charge of 0", "Loss of a proton from Ba(II) with n × citrate, at a net charge of +3 − 3n", "Loss of a proton from Ba(II) with 1 × citrate, at a net charge of q"], "method": {"solvent": "There are two models of the water, both inside a continuum. The fuller one gives each solute 12 explicit outer waters, beyond any that are bound to its centre. The other has no outer waters. The continuum has no hydrogen bonds, and hydrates small or highly charged ions too weakly, so without outer waters a reaction that neutralises charge is often too favourable by many powers of ten.", "structures": "The learned potential OrbMol-v2, with a cheap continuum and corrections from DFT, searched the number of bound waters, the donors, the protons' places, the shape and the conformation. The lowest forms were then relaxed in B3LYP-D4 by PySCF, in C-PCM water with SMD's radii, with def2-SVP on H to F, def2-TZVP on heavier atoms (less the main groups' f functions), and diffuse functions on N, chalcogens and halogens. They were ranked by their free energy in ωB97M-V, the main method, less 8 kJ/mol for each bound water, which is our estimate of its gain from outer waters. The lowest was given outer waters, as were any close second and any likely form with one or two more bound waters, which may last only among outer ones. The lowest of those was then taken, by that method and the potential's vibrations, or by DFT's own where those were in doubt. It's used in every method. The model with no outer waters uses the form from which that cluster was begun, which needn't be its own lowest. Except under its clusters, a species is described below as it is with no outer waters.", "outer_waters": "The learned potential searched about 250 arrangements of the outer waters on that form, and B3LYP-D4 relaxed the whole of the likeliest cluster in which the solute keeps its protons and ligands. Its vibrations are from one-sided differences of DFT's forces, less the potential's estimate of their anharmonic error. A solute X has the chemical potential of X(H₂O)₁₂, less that of (H₂O)₁₂ at a twelfth of the liquid's concentration. One minimum so stands for the liquid's many arrangements. Bound waters may come off as it relaxes, which leaves more than 12 outer ones, and those further ones are subtracted at water's own chemical potential. The solute's conformation isn't searched again among the waters, so it may keep an inner hydrogen bond that they would really open. A free ligand, or an ion with only water's ligands, usually has the mean of two or three independent searches. Any CCSD(T) value with outer waters is ωB97M-V's, plus what CCSD(T) changes in the reaction without them, in which each proton is for this counted as H₃O⁺ less H₂O. There is none if a species has another form among the waters.", "free_energies": "All methods share the terms for nuclear motion: a rigid rotor with B3LYP-D4's unscaled harmonic vibrations, from differences of its forces, with Grimme's free-rotor entropy for modes under about 100 cm⁻¹. Small imaginary wavenumbers, which waters' nearly free turns often give, count as real. The terms include the spin's multiplicity and the symmetry number, which for a complex and its clusters is that of its donors on the nearest ideal polyhedron, halved if it's chiral and its ligand isn't. A linear complex has the whole molecule's, if that is larger. Other forms, conformers and orbital degeneracy aren't counted. Solutes are at 1 mol/L, and water is the pure liquid.", "energies": "Final energies are single points by PySCF, in the def2-TZVPD basis with density fitting, in SMD's continuum of water at 25 °C, with SMD18's radii for Br and I and at least 2 Å for each metal. Elements past Kr have def2's scalar-relativistic core potentials, and there is no other relativity, no spin–orbit coupling and no counterpoise correction. The second continuum is C-PCM, with 1.2 times the van der Waals radii (1.32 Å for H, and at least 2.4 Å for metals) and no surface tensions. The values in a vacuum are on the same structures. There most ions with two or more negative charges don't bind their last electrons, which only the basis holds in. Ba's radius in SMD is set to 2.68 Å, from Mantina and colleagues (doi:10.1021/jp8111556), in place of PySCF's default of 2.49 Å.", "water": "With outer waters, a water molecule's chemical potential is the step from (H₂O)₁₂ to (H₂O)₁₃, by the means of about 16 searches of each. Without them, it's that of one molecule in the continuum, at 55.34 mol/L.", "protons": "With outer waters, the proton's chemical potential is calculated, as the step from (H₂O)₁₂ to H⁺(H₂O)₁₂. Without them it isn't calculated: its hydration free energy is −1112.5 kJ/mol, which Tissandier and colleagues derived from measurements (as given by Kelly, Cramer and Truhlar, J. Phys. Chem. B 111, 408).", "properties": "Charges, spins and Wiberg's bond orders are of ωB97M-V's orbitals in SMD, in intrinsic atomic orbitals that are built on the free atoms' Hartree–Fock orbitals. The frontier levels are that calculation's too, where the lowest empty one is often a diffuse state, and the dipole is about the centre of mass.", "tests": "Of 464 species that were searched again with twice the starts, 13 came out over 14 kJ/mol lower with outer waters, which is 2.5 powers of ten in a constant, and 13 as much higher. The largest fall was 25 kJ/mol. Of 925 searches of outer waters on ions that had several, 1 ended over 25 kJ/mol above their middle one, or the lower of two. Such a stray is left out, but wouldn't be noticed in a complex with a ligand, which nearly always has only one. In 189 reactions with no outer waters, ωB97M-V/def2-QZVPPD was 2.9 kJ/mol from the main method on average (4.2% of their free energies' mean size). In 189 reactions with no outer waters, ωB97M-V by Psi4 was 0.9 kJ/mol from the main method on average (1.3% of their free energies' mean size).", "runs": "The runs below include those on rival forms, whose warnings needn't apply to the forms that are used."}, "results": [{"model": "with 12 outer waters", "equation": "[Ba(C₆H₆O₇)(H₂O)₈] ⇌ [Ba(C₆H₅O₇)(H₂O)₅]⁻ + 3 H₂O + H⁺", "known_error": "Against 183 pKa values of complexes and oxoacids that were measured, or follow from measured constants, ωB97M-V's values with 12 outer waters were 1.6 powers of ten off on average (26% of their mean size), with a mean error of −0.3. The other methods' average misses were: PBE0-D3(BJ) 2.2, r²SCAN-D4 2.6, CCSD(T) 2.1 (on 81). Between like-charged cases that differ only in the ion or the ligand, the 1548 changes were off by 55% of their measured mean size, and 90% of the 1221 of a power of ten or more had the right sign. Within one oxidation state, the 563 changes were off by 80% of their measured mean size, and 85% of the 362 of a power of ten or more had the right sign. The check of ωB97M-V, whose marks were 2 powers of ten, 50% and 85%, was missed. For the 50 with this case's charges, the mean error was −1.0, with a standard deviation of 2.2. For the 4 with this ion, the mean error was −0.5. For the 13 with this ligand, the mean error was −0.9, with a standard deviation of 1.4.", "scatter": "Independent searches of one solute's outer waters scatter by about 6 kJ/mol, which here is a standard deviation of about 1.4 in the value.", "pKa": {"ωB97M-V": 5.3, "PBE0-D3(BJ)": 1.9, "r²SCAN-D4": 3.1}, "agreement": "The 3 methods agree in sign, and span 3.4, or 64% of ωB97M-V's value. They share the structures and the model of the water, whose errors aren't in that spread."}, {"model": "with no outer waters", "equation": "[Ba(C₆H₆O₇)(H₂O)₈] ⇌ [Ba(C₆H₅O₇)(H₂O)₅]⁻ + 3 H₂O + H⁺", "known_error": "Against 184 pKa values of complexes and oxoacids that were measured, or follow from measured constants, ωB97M-V's values with no outer waters were 3.7 powers of ten off on average (61% of their mean size), with a mean error of −1.6. The other methods' average misses were: PBE0-D3(BJ) 3.7, r²SCAN-D4 3.6, LC-ωPBE-D3(BJ) 3.8, CCSD(T) 4.3 (on 98). Between like-charged cases that differ only in the ion or the ligand, the 1583 changes were off by 91% of their measured mean size, and 87% of the 1256 of a power of ten or more had the right sign. Within one oxidation state, the 564 changes were off by 118% of their measured mean size, and 85% of the 363 of a power of ten or more had the right sign. The check of ωB97M-V, whose marks were 2 powers of ten, 50% and 85%, was missed. For the 51 with this case's charges, the mean error was −1.4, with a standard deviation of 3.9. For the 4 with this ion, the mean error was −2.1. For the 13 with this ligand, the mean error was −1.4, with a standard deviation of 2.1.", "pKa": {"ωB97M-V": 0.7, "PBE0-D3(BJ)": 2.9, "r²SCAN-D4": 3.3, "LC-ωPBE-D3(BJ)": 1.2}, "agreement": "The 4 methods agree in sign, and span 2.6. They share the structures and the model of the water, whose errors aren't in that spread.", "in_another_continuum": {"ωB97M-V in C-PCM": 3.8}}], "free_energy's_parts_kJ_per_mol": {"ωB97M-V energy in a vacuum": 1601.9, "ωB97M-V SMD solvation": -332.2, "the protons' cited hydration": -1112.5, "B3LYP-D4 nuclear motion, with spin and symmetry": -153.2, "total with no outer waters": 4.0, "ωB97M-V change to the model with outer waters": 26.0, "total with 12 outer waters": 30.0}, "species": [{"species": "[Ba(C₆H₆O₇)(H₂O)₈]", "spin": "singlet", "coordination_number": 10, "shape": "distorted bicapped square antiprismatic", "bonds_to_the_centre": [{"donor": "carboxyl O (like atom 2) of C₆H₆O₇", "B3LYP-D4_lengths_Å": [2.769], "ωB97M-V_bond_orders": [0.04]}, {"donor": "alcohol OH of C₆H₆O₇", "B3LYP-D4_lengths_Å": [2.861], "ωB97M-V_bond_orders": [0.03]}, {"donor": "H₂O", "B3LYP-D4_lengths_Å": [2.851, 2.853, 2.858, 2.923, 2.927, 2.943, 2.952, 3.031], "ωB97M-V_bond_orders": [0.04, 0.04, 0.04, 0.03, 0.03, 0.03, 0.03, "under 0.03"]}], "ωB97M-V_charges_e": {"Ba": 1.81, "C₆H₆O₇": -1.68, "H₂O, on average": -0.02}, "the_ligands'_movable_protons_are_on": {"alcohol O, bound to the centre": 1, "carboxyl O (like atom 4)": 1}, "most_positive_proton": {"on": "O", "ωB97M-V_charge_e": 0.431, "B3LYP-D4_bond_length_Å": 0.977}, "ωB97M-V_levels_eV": {"highest filled": -9.856, "lowest empty": 0.338}, "ωB97M-V_dipole_D": 27.21, "ωB97M-V_SMD_solvation_energy_kJ_per_mol": -337.9, "B3LYP-D4_zero_point_energy_kJ_per_mol": 836.4, "symmetry_number": 0.5, "searched": {"relaxations by the learned potential": 308, "constitutions ranked by DFT": 32, "forms that DFT began to relax": 9}, "other_forms": [{"form": "[Ba(C₆H₆O₇)(H₂O)₇]", "spin": "singlet", "shape": "capped square antiprismatic", "donors": {"carboxyl O (like atom 4) of C₆H₆O₇": 1, "carboxyl O (like atom 2) of C₆H₆O₇": 1, "H₂O": 7}, "the_ligands'_movable_protons_are_on": {"alcohol O": 1, "carboxyl O (like atom 4)": 1}, "free_energy_above_it_with_no_outer_waters_kJ_per_mol": {"ωB97M-V": -19.9, "PBE0-D3(BJ)": -24.9, "r²SCAN-D4": -22.6, "LC-ωPBE-D3(BJ)": -25.6}}, {"form": "[Ba(C₆H₆O₇)(H₂O)₅]", "spin": "singlet", "shape": "pentagonal bipyramidal", "donors": {"carboxyl O (like atom 4) of C₆H₆O₇": 1, "carboxyl O (like atom 2) of C₆H₆O₇": 1, "H₂O": 5}, "the_ligands'_movable_protons_are_on": {"alcohol O": 1, "carboxyl O (like atom 4)": 1}, "free_energy_above_it_with_no_outer_waters_kJ_per_mol": {"ωB97M-V": -19.8, "PBE0-D3(BJ)": -29.3, "r²SCAN-D4": -18.0, "LC-ωPBE-D3(BJ)": -35.2}}], "B3LYP-D4_harmonic_wavenumbers_cm⁻¹": "2 25 28 33 45 48 51 57 61 62 66 71 76 79 81 83 86 91 94 109 112 117 122 125 128 129 134 147 156 161 167 171 179 188 197 201 208 230 238 248 251 255 263 268 270 291 295 299 308 334 339 342 353 370 400 420 448 462 467 481 506 561 596 601 609 620 627 659 674 680 731 748 798 836 854 894 909 948 970 1052 1086 1141 1171 1190 1232 1296 1313 1340 1374 1415 1419 1444 1457 1549 1567 1568 1572 1575 1577 1592 1597 1602 1621 1738 3058 3070 3124 3134 3318 3360 3518 3559 3609 3610 3691 3767 3770 3772 3819 3822 3824 3824 3825 3826 3850 3852", "B3LYP-D4_atoms_Å": "Ba 0.000 0.000 0.000; O 0.800 -1.834 2.044; C 1.351 -1.490 3.317; C 0.763 -2.387 4.416; C -0.702 -2.208 4.709; O -1.088 -2.913 5.773; O -1.485 -1.514 4.079; C 2.887 -1.698 3.310; C 3.561 -1.008 2.126; O 3.713 0.246 2.185; O 3.902 -1.719 1.136; C 1.010 0.007 3.587; O 1.207 0.426 4.748; O 0.572 0.693 2.619; H 1.310 -2.249 5.359; H 0.911 -3.444 4.134; H 3.082 -2.780 3.265; H 3.297 -1.307 4.252; O -0.315 2.578 -1.193; O -2.202 -1.317 1.401; O 2.164 -1.771 -0.945; O 2.501 1.368 0.045; O -2.335 0.036 -1.638; O -1.595 1.976 1.656; O 1.113 0.060 -2.724; O -0.981 -2.674 -0.673; H 1.060 -2.740 1.817; H -2.046 -2.791 5.920; H -1.078 3.154 -1.032; H -0.100 2.704 -2.130; H -1.947 -1.400 2.344; H -3.113 -0.989 1.404; H 1.902 -2.699 -1.039; H 2.854 -1.766 -0.236; H 3.058 1.340 -0.746; H 3.066 1.005 0.775; H -2.963 -0.703 -1.633; H -2.886 0.828 -1.730; H -0.929 1.677 2.314; H -2.440 1.635 1.983; H 0.614 -0.300 -3.473; H 1.695 -0.669 -2.428; H -1.569 -2.578 0.103; H -0.424 -3.442 -0.478", "forms_compared_with_outer_waters": {"about": "Each is from its own search, and as DFT left it. Their free energies are by ωB97M-V and the learned potential's vibrations, and are unsure by about 10 kJ/mol. ", "forms": [{"form": "[Ba(C₆H₆O₇)(H₂O)₈]", "spin": "singlet", "shape": "bicapped square antiprismatic", "donors": {"alcohol OH of C₆H₆O₇": 1, "carboxyl O (like atom 2) of C₆H₆O₇": 1, "H₂O": 8}, "the_ligands'_movable_protons_are_on": {"alcohol O, bound to the centre": 1, "carboxyl O (like atom 4)": 1}, "free_energy_kJ_per_mol": 0}, {"form": "[Ba(C₆H₆O₇)(H₂O)₇]", "spin": "singlet", "shape": "capped square antiprismatic", "donors": {"carboxyl O (like atom 4) of C₆H₆O₇": 1, "carboxyl O (like atom 2) of C₆H₆O₇": 1, "H₂O": 7}, "the_ligands'_movable_protons_are_on": {"alcohol O": 1, "carboxyl O (like atom 4)": 1}, "free_energy_kJ_per_mol": 13}]}, "its_clusters_with_outer_waters": [{"hydrogen_bonds_given_to_the_outer_waters": 10, "hydrogen_bonds_taken_from_them": 9, "ωB97M-V_charge_on_them_e": -0.02, "B3LYP-D4_bonds_to_the_centre_Å": {"carboxyl O (like atom 2) of C₆H₆O₇": [2.742], "alcohol OH of C₆H₆O₇": [2.852], "H₂O": [2.852, 2.913, 2.923, 2.96, 2.965, 2.981, 3.027, 3.075]}, "ωB97M-V_chemical_potential_less_that_with_no_outer_waters_kJ_per_mol": -7.5}], "the_first_cluster's_B3LYP-D4_atoms_Å": "Ba 0.000 0.000 0.000; O 0.689 -2.084 1.820; C 1.190 -1.899 3.138; C 0.503 -2.862 4.123; C -0.950 -2.580 4.387; O -1.382 -3.125 5.521; O -1.691 -1.936 3.657; C 2.718 -2.177 3.197; C 3.463 -1.489 2.055; O 3.739 -0.266 2.180; O 3.733 -2.177 1.021; C 0.922 -0.425 3.552; O 1.066 -0.148 4.767; O 0.592 0.391 2.649; H 1.033 -2.884 5.084; H 0.561 -3.885 3.713; H 2.874 -3.263 3.141; H 3.102 -1.821 4.162; O -0.101 2.691 -1.135; O -2.286 -1.571 0.890; O 2.226 -1.563 -1.220; O 2.543 1.260 0.279; O -2.176 1.046 -1.904; O -1.899 1.791 1.407; O 0.800 0.099 -2.918; O -1.052 -2.364 -1.437; H 1.016 -2.946 1.467; H -2.338 -2.950 5.629; H -0.124 3.470 -0.560; H 0.581 2.873 -1.821; H -2.030 -1.809 1.802; H -3.190 -1.191 0.966; H 1.937 -2.465 -1.474; H 2.877 -1.701 -0.496; H 3.128 1.354 -0.511; H 3.067 0.740 0.938; H -1.581 1.823 -1.853; H -2.983 1.325 -1.418; H -1.299 2.446 1.828; H -2.312 1.317 2.170; H 0.083 -0.365 -3.397; H 1.470 -0.567 -2.672; H -1.750 -2.383 -0.753; H -1.449 -2.009 -2.264; O -4.753 -0.340 1.214; H -5.625 -0.730 1.049; H -4.705 0.487 0.676; O 4.077 1.728 -1.955; H 3.334 2.086 -2.498; H 4.345 0.913 -2.406; O 1.759 2.582 -3.159; H 1.387 1.669 -3.267; H 1.680 3.017 -4.022; O 2.198 3.830 1.140; H 1.931 4.341 0.362; H 2.339 2.907 0.804; O -4.092 1.931 -0.127; H -4.586 2.763 -0.173; H -3.311 2.093 0.465; O 1.996 -4.289 0.799; H 2.751 -3.650 0.810; H 1.691 -4.338 -0.135; O 0.138 3.050 2.829; H 0.835 3.440 2.252; H 0.362 2.083 2.849; O 0.775 2.478 5.566; H 0.561 2.915 4.718; H 0.882 1.532 5.299; O 1.015 -4.039 -1.747; H 0.152 -3.554 -1.690; H 0.978 -4.594 -2.540; O -3.246 0.460 3.427; H -3.918 0.132 2.791; H -2.727 -0.333 3.655; O 1.691 -6.254 2.684; H 1.835 -5.581 1.977; H 2.156 -7.043 2.370; O -1.695 -0.915 -3.675; H -2.257 -1.002 -4.459; H -2.037 -0.143 -3.159"}, {"species": "[Ba(C₆H₅O₇)(H₂O)₅]⁻", "spin": "singlet", "coordination_number": 8, "shape": "distorted dodecahedral", "bonds_to_the_centre": [{"donor": "carboxyl O (like atom 2) of C₆H₅O₇", "B3LYP-D4_lengths_Å": [2.747], "ωB97M-V_bond_orders": [0.05]}, {"donor": "alcohol OH of C₆H₅O₇", "B3LYP-D4_lengths_Å": [2.76], "ωB97M-V_bond_orders": [0.04]}, {"donor": "carboxyl O (like atom 4) of C₆H₅O₇", "B3LYP-D4_lengths_Å": [2.799], "ωB97M-V_bond_orders": [0.04]}, {"donor": "H₂O", "B3LYP-D4_lengths_Å": [2.8, 2.805, 2.806, 2.841, 2.85], "ωB97M-V_bond_orders": [0.04, 0.04, 0.04, 0.04, 0.04]}], "ωB97M-V_charges_e": {"Ba": 1.82, "C₆H₅O₇": -2.85, "H₂O, on average": 0.01}, "the_ligands'_movable_protons_are_on": {"alcohol O, bound to the centre": 1}, "most_positive_proton": {"on": "O", "ωB97M-V_charge_e": 0.424, "B3LYP-D4_bond_length_Å": 0.97}, "ωB97M-V_levels_eV": {"highest filled": -9.386, "lowest empty": 0.347}, "ωB97M-V_dipole_D": 39.42, "ωB97M-V_SMD_solvation_energy_kJ_per_mol": -577.7, "B3LYP-D4_zero_point_energy_kJ_per_mol": 606.4, "symmetry_number": 0.5, "searched": {"relaxations by the learned potential": 308, "constitutions ranked by DFT": 32, "forms that DFT began to relax": 9}, "other_forms": [{"form": "[Ba(C₆H₅O₇)(H₂O)₄]⁻", "spin": "singlet", "shape": "capped trigonal prismatic", "donors": {"alcohol OH of C₆H₅O₇": 1, "carboxyl O (like atom 4) of C₆H₅O₇": 1, "carboxyl O (like atom 2) of C₆H₅O₇": 1, "H₂O": 4}, "the_ligands'_movable_protons_are_on": {"alcohol O, bound to the centre": 1}, "free_energy_above_it_with_no_outer_waters_kJ_per_mol": {"ωB97M-V": 6.8, "PBE0-D3(BJ)": 3.3, "r²SCAN-D4": 8.8, "LC-ωPBE-D3(BJ)": 1.3}}, {"form": "[Ba(C₆H₅O₇)(H₂O)₆]⁻", "spin": "singlet", "shape": "capped square antiprismatic", "donors": {"carboxyl O (like atom 4) of C₆H₅O₇": 2, "carboxyl O (like atom 2) of C₆H₅O₇": 1, "H₂O": 6}, "the_ligands'_movable_protons_are_on": {"alcohol O": 1}, "free_energy_above_it_with_no_outer_waters_kJ_per_mol": {"ωB97M-V": 32.2, "PBE0-D3(BJ)": 32.9, "r²SCAN-D4": 27.4, "LC-ωPBE-D3(BJ)": 40.5}}], "B3LYP-D4_harmonic_wavenumbers_cm⁻¹": "26i 15i 14 28 32 38 41 43 46 50 51 53 55 56 73 85 96 103 114 128 129 139 141 143 153 166 179 185 187 193 197 199 211 231 244 267 279 301 307 317 326 381 408 419 428 528 530 605 626 674 731 734 775 794 812 839 905 916 939 961 1058 1095 1116 1213 1247 1300 1310 1396 1402 1408 1415 1442 1465 1557 1574 1578 1578 1579 1588 1590 1598 3043 3069 3126 3139 3181 3393 3765 3766 3767 3769 3818 3844 3845 3849 3851", "B3LYP-D4_atoms_Å": "Ba 0.000 0.000 0.000; O 2.420 -0.298 -1.293; C 2.544 0.394 -2.541; C 2.978 1.854 -2.273; C 2.183 2.471 -1.124; O 2.814 3.003 -0.166; O 0.920 2.374 -1.163; C 3.587 -0.329 -3.420; C 4.943 -0.577 -2.740; O 4.938 -0.834 -1.493; O 5.976 -0.554 -3.454; C 1.171 0.347 -3.276; O 1.105 0.921 -4.389; O 0.223 -0.284 -2.723; H 4.048 1.886 -2.028; H 2.823 2.453 -3.183; H 3.191 -1.322 -3.697; H 3.743 0.232 -4.350; O -2.247 1.679 -0.023; O 1.427 1.664 1.821; O 1.432 -2.040 1.276; O -1.400 -0.720 2.365; O -1.810 -1.997 -0.782; H 3.351 -0.579 -1.069; H -3.170 1.385 -0.052; H -2.243 2.537 -0.475; H 1.978 2.258 1.256; H 2.034 1.303 2.484; H 1.123 -2.695 1.921; H 2.257 -2.405 0.921; H -0.971 -1.201 3.090; H -2.021 -0.118 2.803; H -2.493 -2.432 -0.250; H -2.022 -2.224 -1.700", "forms_compared_with_outer_waters": {"about": "Each is from its own search, and as DFT left it. Their free energies are by ωB97M-V and the learned potential's vibrations, and are unsure by about 10 kJ/mol. ", "forms": [{"form": "[Ba(C₆H₅O₇)(H₂O)₅]⁻", "spin": "singlet", "shape": "square antiprismatic", "donors": {"alcohol OH of C₆H₅O₇": 1, "carboxyl O (like atom 4) of C₆H₅O₇": 1, "carboxyl O (like atom 2) of C₆H₅O₇": 1, "H₂O": 5}, "the_ligands'_movable_protons_are_on": {"alcohol O, bound to the centre": 1}, "free_energy_kJ_per_mol": 0}, {"form": "[Ba(C₆H₅O₇)(H₂O)₅]⁻", "spin": "singlet", "shape": "dodecahedral", "donors": {"alcohol OH of C₆H₅O₇": 1, "carboxyl O (like atom 4) of C₆H₅O₇": 1, "carboxyl O (like atom 2) of C₆H₅O₇": 1, "H₂O": 5}, "the_ligands'_movable_protons_are_on": {"alcohol O, bound to the centre": 1}, "free_energy_kJ_per_mol": 32}]}, "its_clusters_with_outer_waters": [{"hydrogen_bonds_given_to_the_outer_waters": 8, "hydrogen_bonds_taken_from_them": 11, "ωB97M-V_charge_on_them_e": -0.23, "B3LYP-D4_bonds_to_the_centre_Å": {"alcohol OH of C₆H₅O₇": [2.728], "carboxyl O (like atom 2) of C₆H₅O₇": [2.786], "carboxyl O (like atom 4) of C₆H₅O₇": [2.816], "H₂O": [2.823, 2.833, 2.841, 2.864, 2.899]}, "ωB97M-V_chemical_potential_less_that_with_no_outer_waters_kJ_per_mol": -15.6}], "the_first_cluster's_B3LYP-D4_atoms_Å": "Ba 0.000 0.000 0.000; O 2.457 -0.370 -1.126; C 2.632 0.098 -2.462; C 3.102 1.563 -2.399; C 2.234 2.351 -1.420; O 2.778 3.092 -0.563; O 0.974 2.173 -1.504; C 3.640 -0.805 -3.210; C 4.949 -1.056 -2.454; O 4.863 -1.349 -1.217; O 6.035 -0.996 -3.082; C 1.268 -0.029 -3.199; O 1.124 0.559 -4.292; O 0.390 -0.768 -2.649; H 4.150 1.606 -2.074; H 3.034 2.024 -3.395; H 3.177 -1.795 -3.361; H 3.848 -0.378 -4.199; O -2.713 0.680 -0.382; O 1.210 2.034 1.571; O 1.565 -1.771 1.617; O -0.943 -0.173 2.736; O -1.184 -2.573 -0.069; H 3.329 -0.750 -0.851; H -3.304 -0.035 -0.662; H -2.795 1.393 -1.084; H 1.880 2.503 1.028; H 1.666 1.589 2.318; H 0.940 -2.393 2.040; H 2.183 -2.327 1.078; H -0.233 0.163 3.312; H -1.699 0.453 2.802; H -1.256 -2.893 0.856; H -2.075 -2.640 -0.479; O -0.835 -2.907 2.654; H -1.030 -1.967 2.881; H -1.168 -3.444 3.387; O -0.830 4.076 -0.823; H -0.099 3.438 -1.027; H -0.984 3.962 0.143; O -2.717 2.626 -2.188; H -2.248 2.244 -2.968; H -2.056 3.208 -1.733; O 6.201 -0.146 -5.662; H 7.145 -0.198 -5.870; H 6.132 -0.462 -4.724; O -1.606 1.336 -4.386; H -0.640 1.153 -4.400; H -1.986 0.455 -4.172; O 3.102 -3.314 -0.081; H 2.360 -3.369 -0.731; H 3.760 -2.725 -0.505; O -2.999 1.582 2.196; H -3.084 1.277 1.260; H -3.900 1.681 2.537; O -1.061 3.598 1.924; H -1.782 2.948 2.066; H -0.237 3.059 1.916; O -3.543 -2.564 -1.508; H -3.860 -3.435 -1.796; H -4.323 -2.131 -1.124; O 1.842 0.215 3.527; H 1.949 -0.567 2.937; H 2.527 0.136 4.206; O -2.086 -1.322 -3.646; H -1.176 -1.180 -3.285; H -2.612 -1.680 -2.903; O 0.892 -3.381 -1.760; H 0.873 -2.500 -2.193; H 0.144 -3.311 -1.126"}], "run_times": ["a search by a learned potential (OrbMol-v2, with a cheap continuum), with single points and forces by B3LYP-D4 in C-PCM water in PySCF, 2 runs (43 to 44 atoms): 1,705 to 2,353 s each on 16 vCPUs (Intel Xeon).", "relaxation of the likeliest forms by B3LYP-D4 in C-PCM water, in PySCF, 2 runs (43 to 44 atoms): 4,021 to 5,041 s each on 16 vCPUs (AMD EPYC, Intel Xeon).", "a search by a learned potential (OrbMol-v2, with a cheap continuum), with single points by B3LYP-D4 in C-PCM water in PySCF (3 atoms): 18 s on 8 vCPUs (AMD EPYC).", "relaxation of the likeliest forms by B3LYP-D4 in C-PCM water, in PySCF (3 atoms): 17 s on 4 vCPUs (AMD EPYC).", "vibrations by B3LYP-D4 in C-PCM water, in PySCF (3 atoms): 5 s on 4 vCPUs (AMD EPYC).", "def2-TZVPD single points in PySCF, in four functionals in SMD water, and in ωB97M-V also in C-PCM and a vacuum (3 atoms): 11 s on 4 vCPUs (AMD EPYC).", "def2-TZVPD single points in PySCF, in four functionals in SMD water, and in ωB97M-V also in C-PCM and a vacuum, 5 runs (35 to 44 atoms): 786 to 3,039 s each on 16 vCPUs (AMD EPYC, Intel Xeon).", "vibrations by B3LYP-D4 in C-PCM water, in PySCF, 8 runs (31 to 44 atoms): 965 to 2,953 s each on 32 vCPUs (AMD EPYC, Intel Xeon).", "a search of outer waters by a learned potential (OrbMol-v2, with a cheap continuum), 4 runs (70 to 80 atoms): 1,862 to 2,087 s each on 32 vCPUs (AMD EPYC).", "relaxation with outer waters by B3LYP-D4 in C-PCM water, in PySCF, 4 runs (70 to 80 atoms): 1,436 to 6,737 s each on 32 vCPUs (AMD EPYC).", "def2-TZVPD single points in PySCF, in three functionals in SMD water, 4 runs (70 to 80 atoms): 1,504 to 1,991 s each on 60 vCPUs (Intel Xeon).", "vibrations with outer waters by B3LYP-D4 in C-PCM water, in PySCF, 13 runs (70 to 80 atoms): 3,020 to 7,468 s each on 32 vCPUs (AMD EPYC, Intel Xeon).", "def2-TZVPD single points in PySCF, in four functionals in SMD water, and in ωB97M-V also in C-PCM and a vacuum, 2 runs (31 to 34 atoms): 1,638 to 2,105 s each on 8 vCPUs (Intel Xeon).", "a search for forms with more bound waters by a learned potential (OrbMol-v2, with a cheap continuum), with single points by B3LYP-D4 in C-PCM water in PySCF (37 atoms): 96 s on 16 vCPUs (Intel Xeon)."]}